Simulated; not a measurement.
{"formula": "SrAl2Te2Se2", "space_group": "Cccm", "property": "band gap under pressure", "method": {"name": "r²SCAN+rVV10, from cells of slightly less and more volume with the shape and atoms relaxed, at 0 K", "program": "dft", "known_error": "In our tests of r²SCAN on nine mostly stiff crystals without moments, the gap's dE/d ln V was on average 1.0 eV from the measured one and its dE/dP 7 meV per GPa, though a soft crystal's error per GPa can be many times that."}, "notes": ["The slopes leave out spin–orbit coupling, which can change them.", "The remaining notes are on the crystal's structure and ground state.", "The gap in r²SCAN+rVV10 is typically 20 to 30% too narrow, by our tests."], "caution": "Some of these results are doubtful; see the notes after them.", "structure": {"cell": {"a": 6.496, "b": 11.502, "c": 11.281}, "sites": [["Sr", "4a", 0, 0, 0.25], ["Al", "8l", 0.0169, 0.2553, 0], ["Te", "8l", 0.2449, 0.9217, 0], ["Se", "8k", 0.25, 0.25, 0.1651]], "relaxed_in": "r²SCAN+rVV10", "starting_structure": "a calculated one, made by putting other elements into a structure from the Materials Project or the Crystallography Open Database and relaxing it with the learned potential PET-OMat"}, "values": {"gap_slope_with_pressure_meV_per_GPa": -9.8, "gap_slope_with_log_volume_eV": 0.29, "least_direct_gap_slope_with_log_volume_eV": -0.16, "hydrostatic_bulk_modulus_GPa": 29.5}, "ground_state": {"method": "r²SCAN+rVV10", "program": "dft", "energy_above_hull_meV_per_atom": 27, "band_gap_eV": 2.5, "band_gap_with_spin_orbit_eV": 2.44, "magnetic_order": "none"}, "notes_on_the_results": {"notes": ["With 2% less and more volume (steps of 0.02 in ln V), and the shape and atoms relaxed, the pressure changes by +0.62 and −0.56 GPa, which is a bulk modulus of 29.5 GPa. Each 1% of volume changes a by 0.18%, b by 0.44% and c by 0.38%.", "The r²SCAN+rVV10 gap changes by −5 meV when squeezed and by +6 meV when stretched, so dE/d ln V is 0.29 eV and dE/dP is −9.8 meV per GPa.", "The least direct gap changes by +4 meV when squeezed and by −3 meV when stretched, so its dE/d ln V is −0.16 eV and its dE/dP is 5.5 meV per GPa.", "A slope of under 1 eV in the volume is within the method's error, so even its sign is unsure."]}, "run_times": {"this_property": ["r²SCAN+rVV10 relaxation in a fixed cell, 6 runs (14 atoms, 108 k-points): from 10 s (1 step) to 28 s (4 steps) on 16 vCPUs, summing to 2.0 min.", "r²SCAN+rVV10 single point with band energies, 3 runs (14 atoms, 24 k-points, bands at 24 k-points): 8 to 9 s each on 16 vCPUs (AMD EPYC), summing to 25 s.", "Together these used 38 vCPU-minutes."]}}